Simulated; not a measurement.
{"material": "Al₃Sc(111) on CaF₂(110) (fluorite structure)", "family": "metal films on oxides and halides", "design": {"metal": "Al3Sc(111)", "substrate": "CaF2(110)"}, "interface": "Al₃Sc(111) on CaF₂(110) (fluorite structure)", "metal_structure": "L1₂", "model": "A clean film on a clean face, at 0 K. It is strained to a common cell with at least six of its atoms to a layer, and never to a smaller one or a multiple of that, even where the two lattices match, so it usually meets the face at many different sites. The work of adhesion is the work to part them, or twice the metal's surface energy if that is less. The contact angle follows from it by the Young–Dupré equation.", "method": "r²SCAN+rVV10 with PAW at 450 eV, in the DFT code. The learned potential PET-MAD searched for the face's reconstruction and the film's placing, and DFT relaxed the lowest that it found, with the ceramic's lower half held and the film's outer layers rigid. There is no dipole correction. Each material's crystal and surface energy, and an insulator's band edges, were calculated once beforehand, and aren't among this design's timed runs.", "check_against_measurements": {"summary": "The work of adhesion was compared with published wetting, mostly read at second hand (Harding 1970, Ogino 1973, Li 1992, Gladkikh 2015, and others). Nearly all is of liquid drops, whose works were divided by 0.78, the median ratio of the liquids' measured tensions to the calculated surface energies. On 46 pairs, changes were 0.73 J/m² off, against 0.84 for predicting none, but changes of substrate alone were no better than predicting none, and Fe, Co and Ni on silica came out about 1 J/m² too low. So the least change is supported only for a change of metal. A single contact angle, fitted to all pairs, does better, at 0.60. Pairs that reacted in the laboratory were left out, though some are allowed here, such as Ti on MgO. The angle was not scored, and the height and the barrier are unchecked. Three pairs that were found later, on Y₂O₃ and BaTiO₃, were missed by 0.4 to 0.6 J/m², and leave those figures nearly as they are. Only 16 of the listed crystals were compared, so the rest are unchecked, as are films of Sb, Bi and compounds.", "properties": {"work of adhesion": {"bar": "missed, with an error in a change of 0.73 J/m² where at most 0.45 was allowed, and 73% of signs right where 80% were needed", "least_change_taken_as_resolved": "0.8 J/m²"}}, "failed": {"a work of adhesion's change between two substrates": "an error in a change of 0.68 J/m², against a bar of 0.45 and 0.60 for predicting no change"}}, "known_limit": "The work to part is the strained film's, while the metal's surface energy is the unstrained one. The contact angle, the cap on the work of adhesion and any interface energy therefore mix the two, and may be biased where the strain changes the film's area by over 5%, as it does in this cell. The size of that bias wasn't calculated.", "warnings": ["The film is perfectly ordered, and none of its elements is let gather at a face. Its contact angle is only formal."], "work_of_adhesion_J_per_m2": 0.57, "work_to_part_J_per_m2": 0.57, "work_to_part_before_sides_relax_J_per_m2": 1.07, "work_to_part_by_PET_MAD_J_per_m2": 0.54, "given_back_as_sides_relax_J_per_m2": {"film": 0.22, "ceramic": 0.28}, "contact_angle_degrees": 128, "metal_surface_energy_J_per_m2": 1.5, "ceramic_surface_energy_mean_of_both_faces_J_per_m2": 0.86, "first_layer_above_highest_ceramic_atom_angstrom": 2.36, "first_layer_to_nearest_ceramic_atom": {"Al–F": {"least_angstrom": 3.44, "mean_angstrom": 3.53, "film_atoms": 12, "film_atoms_near_the_least": 12, "near_means_within_angstrom": 0.35}, "Al–Ca": {"least_angstrom": 3.25, "mean_angstrom": 3.78, "film_atoms": 12, "film_atoms_near_the_least": 5, "near_means_within_angstrom": 0.35}, "Sc–F": {"least_angstrom": 2.03, "mean_angstrom": 2.49, "film_atoms": 4, "film_atoms_near_the_least": 3, "near_means_within_angstrom": 0.35}, "Sc–Ca": {"least_angstrom": 3.41, "mean_angstrom": 3.54, "film_atoms": 4, "film_atoms_near_the_least": 3, "near_means_within_angstrom": 0.35}}, "in_the_top_angstrom_of_a_cell_of_the_bare_face": "2 F and 1 Ca", "area_angstrom2": 103.7, "film_principal_strains": [-0.0418, -0.0612], "angle_as_laid_between_film_shortest_in_plane_bond_and_face_shortest_repeat_degrees": 29.5, "k_mesh": [5, 2, 1], "electron_barrier_with_HSE06_edges_eV": 3.49, "ceramic_HSE06_gap_on_its_mesh_eV": 9.53, "barrier_range_over_the_middle_atoms_eV": 1.07, "barrier_definition": "The bulk's HSE06 conduction edge, lined up on the electrostatic potential at the slab's middle atoms, less the slab's r²SCAN+rVV10 Fermi level. The range is the span of those atoms' line-ups. That span is between single sites of a thin, relaxed slab, and isn't the mean's error. In 173 test designs the innermost atoms alone moved the mean by at most about 0.25 eV.", "bulk_HSE06_and_r2SCAN_edges_seconds_on_16_CPUs": 4, "crystals": ["Al₃Sc is indexed in Pm-3m, with a = 4.079 Å, as DFT relaxed it. It started from the Materials Project's entry mp-2121, which PET-MAD relaxed first."], "structure_relaxed_by_PET_MAD": {"cell_angstrom": [[0.0, 5.416, 0.0], [-19.149, 0.0, 0.0], [0.0, 0.0, 29.088]], "elements": ["F", "F", "F", "F", "F", "F", "F", "F", "F", "F", "Ca", "Ca", "Ca", "Ca", "Ca", "F", "F", "F", "F", "F", "F", "F", "F", "F", "F", "Ca", "Ca", "Ca", "Ca", "Ca", "F", "F", "F", "F", "F", "F", "F", "F", "F", "F", "Ca", "Ca", "Ca", "Ca", "Ca", "F", "F", "F", "F", "F", "F", "F", "F", "F", "F", "Ca", "Ca", "Ca", "Ca", "Ca", "F", "F", "F", "F", "F", "F", "F", "F", "F", "F", "Ca", "Ca", "Ca", "Ca", "Ca", "Al", "Al", "Al", "Al", "Al", "Al", "Al", "Al", "Al", "Al", "Al", "Al", "Sc", "Sc", "Sc", "Sc", "Al", "Al", "Al", "Al", "Al", "Al", "Al", "Al", "Al", "Al", "Al", "Al", "Sc", "Sc", "Sc", "Sc", "Al", "Al", "Al", "Al", "Al", "Al", "Al", "Al", "Al", "Al", "Al", "Al", "Sc", "Sc", "Sc", "Sc", "Al", "Al", "Al", "Al", "Al", "Al", "Al", "Al", "Al", "Al", "Al", "Al", "Sc", "Sc", "Sc", "Sc"], "positions_angstrom": [[-13.404, 4.127, 5.501], [-9.575, 4.127, 5.501], [-5.745, 4.127, 5.501], [-1.915, 4.127, 5.501], [-17.234, 4.127, 5.501], [-13.404, 1.294, 5.5], [-9.575, 1.294, 5.5], [-5.745, 1.294, 5.5], [-1.915, 1.294, 5.5], [-17.234, 1.294, 5.5], [-15.319, 0.002, 5.657], [-11.49, 0.002, 5.657], [-7.66, 0.002, 5.657], [-3.83, 0.002, 5.657], [-0.0, 0.002, 5.657], [-15.319, 1.362, 7.443], [-11.49, 1.362, 7.443], [-7.66, 1.362, 7.443], [-3.83, 1.362, 7.443], [-0.0, 1.362, 7.443], [-15.319, 4.058, 7.443], [-11.49, 4.058, 7.443], [-7.66, 4.058, 7.443], [-3.83, 4.058, 7.443], [-0.0, 4.058, 7.443], [-13.404, 2.71, 7.361], [-9.574, 2.71, 7.361], [-5.745, 2.71, 7.361], [-1.915, 2.71, 7.361], [-17.234, 2.71, 7.361], [-13.404, 4.062, 9.341], [-9.574, 4.062, 9.341], [-5.745, 4.062, 9.341], [-1.915, 4.062, 9.341], [-17.234, 4.062, 9.341], [-13.404, 1.354, 9.341], [-9.574, 1.354, 9.341], [-5.745, 1.354, 9.341], [-1.915, 1.354, 9.341], [-17.234, 1.354, 9.341], [-15.319, 0.0, 9.342], [-11.489, 0.0, 9.342], [-7.66, 0.0, 9.342], [-3.83, 0.0, 9.342], [0.0, 0.0, 9.342], [-15.326, 1.323, 11.229], [-11.361, 1.3, 11.352], [-7.829, 1.339, 11.436], [-3.649, 1.336, 11.421], [-0.144, 1.295, 11.366], [-15.328, 4.023, 11.227], [-11.551, 3.993, 11.222], [-7.493, 4.048, 11.369], [-3.992, 4.067, 11.401], [0.056, 4.003, 11.226], [-13.441, 2.652, 11.283], [-9.615, 2.785, 11.21], [-5.73, 2.599, 11.256], [-1.88, 2.78, 11.201], [-17.208, 2.658, 11.283], [-13.519, 3.975, 13.235], [-9.58, 4.24, 13.036], [-5.766, 4.079, 13.918], [-1.895, 4.126, 13.065], [-17.147, 3.98, 13.254], [-13.444, 1.222, 13.128], [-10.328, 1.32, 14.133], [-5.711, 1.189, 13.072], [-1.475, 1.174, 14.079], [-17.226, 1.225, 13.122], [-15.33, -0.034, 13.04], [-11.679, -0.159, 13.084], [-7.637, -0.052, 13.23], [-3.76, -0.027, 13.274], [0.153, -0.157, 13.104], [-15.431, 6.628, 16.353], [-29.808, 3.952, 16.414], [-25.032, 6.646, 16.428], [-20.22, 3.919, 16.434], [-13.06, 7.988, 16.36], [-27.388, 5.287, 16.477], [-22.656, 7.984, 16.432], [-17.848, 5.282, 16.375], [-13.051, 5.286, 16.363], [-27.388, 8.02, 16.417], [-22.647, 5.264, 16.512], [-17.849, 7.992, 16.334], [-15.452, 3.924, 16.488], [-29.769, 6.661, 16.127], [-25.006, 3.944, 16.015], [-20.284, 6.63, 16.108], [-17.073, 3.92, 18.801], [-12.237, 6.639, 18.745], [-26.603, 3.929, 18.743], [-21.829, 6.641, 18.768], [-14.636, 5.289, 18.813], [-29.007, 7.999, 18.753], [-24.231, 5.283, 18.754], [-19.436, 7.98, 18.745], [-14.633, 7.983, 18.818], [-29.014, 5.286, 18.761], [-24.224, 7.994, 18.745], [-19.439, 5.288, 18.749], [-17.029, 6.633, 18.882], [-12.259, 3.931, 18.905], [-26.62, 6.643, 18.938], [-21.827, 3.93, 18.926], [-13.845, 3.927, 21.233], [-28.207, 6.635, 21.233], [-23.42, 3.927, 21.233], [-18.632, 6.635, 21.233], [-16.239, 7.989, 21.233], [-30.6, 5.281, 21.233], [-25.813, 7.989, 21.233], [-21.026, 5.281, 21.233], [-16.239, 5.281, 21.233], [-30.6, 7.989, 21.233], [-25.813, 5.281, 21.233], [-21.026, 7.989, 21.233], [-13.845, 6.635, 21.233], [-28.207, 3.927, 21.233], [-23.42, 6.635, 21.233], [-18.632, 3.927, 21.233], [-15.441, 6.635, 23.588], [-29.802, 3.927, 23.588], [-25.015, 6.635, 23.588], [-20.228, 3.927, 23.588], [-13.047, 7.989, 23.588], [-27.409, 5.281, 23.588], [-22.622, 7.989, 23.588], [-17.834, 5.281, 23.588], [-13.047, 5.281, 23.588], [-27.409, 7.989, 23.588], [-22.622, 5.281, 23.588], [-17.834, 7.989, 23.588], [-15.441, 3.927, 23.588], [-29.802, 6.635, 23.588], [-25.015, 3.927, 23.588], [-20.228, 6.635, 23.588]]}, "structure_relaxed_by_DFT": {"cell_angstrom": [[0.0, 5.416, 0.0], [-19.149, 0.0, 0.0], [0.0, 0.0, 29.088]], "elements": ["F", "F", "F", "F", "F", "F", "F", "F", "F", "F", "Ca", "Ca", "Ca", "Ca", "Ca", "F", "F", "F", "F", "F", "F", "F", "F", "F", "F", "Ca", "Ca", "Ca", "Ca", "Ca", "F", "F", "F", "F", "F", "F", "F", "F", "F", "F", "Ca", "Ca", "Ca", "Ca", "Ca", "F", "F", "F", "F", "F", "F", "F", "F", "F", "F", "Ca", "Ca", "Ca", "Ca", "Ca", "F", "F", "F", "F", "F", "F", "F", "F", "F", "F", "Ca", "Ca", "Ca", "Ca", "Ca", "Al", "Al", "Al", "Al", "Al", "Al", "Al", "Al", "Al", "Al", "Al", "Al", "Sc", "Sc", "Sc", "Sc", "Al", "Al", "Al", "Al", "Al", "Al", "Al", "Al", "Al", "Al", "Al", "Al", "Sc", "Sc", "Sc", "Sc", "Al", "Al", "Al", "Al", "Al", "Al", "Al", "Al", "Al", "Al", "Al", "Al", "Sc", "Sc", "Sc", "Sc", "Al", "Al", "Al", "Al", "Al", "Al", "Al", "Al", "Al", "Al", "Al", "Al", "Sc", "Sc", "Sc", "Sc"], "positions_angstrom": [[-13.404, 4.127, 5.501], [-9.575, 4.127, 5.501], [-5.745, 4.127, 5.501], [-1.915, 4.127, 5.501], [-17.234, 4.127, 5.501], [-13.404, 1.294, 5.5], [-9.575, 1.294, 5.5], [-5.745, 1.294, 5.5], [-1.915, 1.294, 5.5], [-17.234, 1.294, 5.5], [-15.319, 0.002, 5.657], [-11.49, 0.002, 5.657], [-7.66, 0.002, 5.657], [-3.83, 0.002, 5.657], [-0.0, 0.002, 5.657], [-15.319, 1.362, 7.443], [-11.49, 1.362, 7.443], [-7.66, 1.362, 7.443], [-3.83, 1.362, 7.443], [-0.0, 1.362, 7.443], [-15.319, 4.058, 7.443], [-11.49, 4.058, 7.443], [-7.66, 4.058, 7.443], [-3.83, 4.058, 7.443], [-0.0, 4.058, 7.443], [-13.404, 2.71, 7.361], [-9.574, 2.71, 7.361], [-5.745, 2.71, 7.361], [-1.915, 2.71, 7.361], [-17.234, 2.71, 7.361], [-13.404, 4.062, 9.341], [-9.574, 4.062, 9.341], [-5.745, 4.062, 9.341], [-1.915, 4.062, 9.341], [-17.234, 4.062, 9.341], [-13.404, 1.354, 9.341], [-9.574, 1.354, 9.341], [-5.745, 1.354, 9.341], [-1.915, 1.354, 9.341], [-17.234, 1.354, 9.341], [-15.319, 0.0, 9.342], [-11.489, 0.0, 9.342], [-7.66, 0.0, 9.342], [-3.83, 0.0, 9.342], [0.0, 0.0, 9.342], [-15.325, 1.316, 11.195], [-11.372, 1.28, 11.295], [-7.836, 1.362, 11.381], [-3.647, 1.346, 11.37], [-0.132, 1.282, 11.312], [-15.327, 4.022, 11.189], [-11.556, 3.98, 11.177], [-7.508, 4.072, 11.32], [-3.973, 4.07, 11.337], [0.057, 3.993, 11.186], [-13.446, 2.642, 11.281], [-9.632, 2.769, 11.234], [-5.74, 2.635, 11.291], [-1.868, 2.762, 11.228], [-17.203, 2.648, 11.28], [-13.51, 3.977, 13.137], [-9.583, 4.266, 12.929], [-5.802, 4.03, 13.75], [-1.896, 4.17, 12.97], [-17.151, 3.985, 13.155], [-13.435, 1.198, 13.028], [-10.212, 1.331, 13.944], [-5.72, 1.116, 12.94], [-1.515, 1.218, 13.918], [-17.224, 1.2, 13.022], [-15.328, -0.048, 13.051], [-11.68, -0.176, 13.068], [-7.684, -0.012, 13.204], [-3.752, -0.016, 13.229], [0.162, -0.166, 13.089], [-15.425, 6.654, 16.335], [-29.788, 3.995, 16.391], [-25.032, 6.644, 16.392], [-20.224, 3.963, 16.421], [-13.054, 8.025, 16.316], [-27.363, 5.303, 16.455], [-22.656, 8.017, 16.412], [-17.835, 5.313, 16.329], [-13.034, 5.31, 16.315], [-27.361, 8.031, 16.428], [-22.654, 5.286, 16.467], [-17.834, 8.02, 16.277], [-15.438, 3.948, 16.552], [-29.724, 6.709, 15.941], [-25.0, 3.931, 15.824], [-20.302, 6.678, 15.945], [-17.084, 3.945, 18.796], [-12.23, 6.657, 18.7], [-26.602, 3.949, 18.721], [-21.836, 6.656, 18.73], [-14.618, 5.326, 18.816], [-28.999, 8.026, 18.706], [-24.223, 5.305, 18.719], [-19.423, 8.006, 18.702], [-14.618, 7.992, 18.82], [-29.004, 5.3, 18.718], [-24.218, 8.0, 18.708], [-19.426, 5.307, 18.711], [-17.014, 6.656, 18.89], [-12.256, 3.947, 18.911], [-26.617, 6.659, 18.958], [-21.819, 3.944, 18.937], [-13.842, 3.944, 21.229], [-28.204, 6.652, 21.229], [-23.417, 3.944, 21.229], [-18.63, 6.652, 21.229], [-16.236, 8.006, 21.229], [-30.598, 5.298, 21.229], [-25.81, 8.006, 21.229], [-21.023, 5.298, 21.229], [-16.236, 5.298, 21.229], [-30.598, 8.006, 21.229], [-25.81, 5.298, 21.229], [-21.023, 8.006, 21.229], [-13.842, 6.652, 21.229], [-28.204, 3.944, 21.229], [-23.417, 6.652, 21.229], [-18.63, 3.944, 21.229], [-15.438, 6.652, 23.584], [-29.8, 3.944, 23.584], [-25.012, 6.652, 23.584], [-20.225, 3.944, 23.584], [-13.044, 8.006, 23.584], [-27.406, 5.298, 23.584], [-22.619, 8.006, 23.584], [-17.832, 5.298, 23.584], [-13.044, 5.298, 23.584], [-27.406, 8.006, 23.584], [-22.619, 5.298, 23.584], [-17.832, 8.006, 23.584], [-15.438, 3.944, 23.584], [-29.8, 6.652, 23.584], [-25.012, 3.944, 23.584], [-20.225, 6.652, 23.584]]}, "notes_on_the_results": {"warnings": ["The ceramic's top, from which the height is taken, is at its highest F, and 0.76 Å above the bare face's. Of the atoms in its outer 1 Å, 3 of 10 F have risen by 0.57 to 0.76 Å, 2 of 5 Ca have risen by 0.18 to 0.20 Å and 5 of 10 F have sunk by 0.15 to 0.25 Å. The rest have kept their heights within 0.1 Å."]}, "run_times": ["search of a film's placings with PET-MAD (139 atoms): 100 s on 16 vCPUs (Intel Xeon).", "r²SCAN+rVV10 relaxation of a slab, 5 runs (64 to 139 atoms): 36 to 849 s each on 16 vCPUs (AMD EPYC).", "r²SCAN+rVV10 levels of a slab (139 atoms): 74 s on 16 vCPUs (AMD EPYC)."]}